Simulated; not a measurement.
{"formula": "MgGa2Al6", "space_group": "C2/m", "property": "plasma frequency and Fermi velocity", "method": {"name": "r²SCAN", "program": "The DFT code and BoltzTraP2 26.3.1", "known_error": "In our tests on 28 metals, its plasma frequencies missed the measured ones by 13% in the median and were mostly too high, most of all in the magnets Fe and FeSn, at 1.7 and 2.6 times the measured."}, "notes": ["The sums over the Fermi surface are at 300 K, without spin–orbit coupling. The plasma frequency is Drude's, unscreened. All electrons are taken to have one mean free path λ, which isn't calculated. Correlations that make electrons heavier are left out."], "caution": "Some of these results are doubtful; see the notes after them.", "structure": {"cell": {"a": 12.369, "b": 4.033, "c": 6.378, "beta": 109.34}, "sites": [["Mg", "2a", 0, 0, 0], ["Ga", "4i", 0.4422, 0, 0.6685], ["Al", "4i", 0.1123, 0, 0.6587], ["Al", "4i", 0.2263, 0, 0.3347], ["Al", "4i", 0.3277, 0, 0.9992]], "relaxed_in": "r²SCAN", "starting_structure": "a calculated one from the Alexandria database"}, "values": {"plasma_frequency_eV": 9.16, "rms_fermi_velocity_1e5_m_per_s": 12.3, "resistivity_times_mean_free_path_1e-16_ohm_m2": 7.68, "lowest_plasma_frequency_eV": 8.8, "highest_plasma_frequency_eV": 9.63, "resistivity_times_mean_free_path_along_best_axis_1e-16_ohm_m2": 6.98, "resistivity_times_mean_free_path_along_worst_axis_1e-16_ohm_m2": 8.24}, "ground_state": {"method": "r²SCAN", "program": "dft", "energy_above_hull_meV_per_atom": 79, "magnetic_order": "none"}, "notes_on_the_results": {"notes": ["The plasma frequency is 9.63 eV along b, 9.04 at 10° from the normal to the bc plane and 8.80 at 10° from c, with a root mean square of 9.16. On their own k-mesh, these sums have 0.35 states per eV and atom at the Fermi level.", "The resistivity times λ is 6.98 × 10⁻¹⁶ Ω m² along b, 7.94 at 6° from the normal to the bc plane and 8.24 at 6° from c, with a harmonic mean of 7.68.", "A check of the slopes at some points suggests that the interpolation makes the plasma frequency about 5% too low."]}, "run_times": {"this_property": ["r²SCAN single point with band energies, 14 runs (9 atoms, 360 k-points): from 7 s (bands at 153 k-points) to 45 s (bands at 1,708 k-points) on 16 vCPUs (AMD EPYC), summing to 4.1 min.", "BoltzTraP2, band interpolation and Boltzmann transport, 3 runs (9 atoms): from 15 s (6 bands, 153 irreducible k-points) to 19 s (7 bands, 1,171 irreducible k-points) on 4 vCPUs (AMD EPYC), summing to 50 s.", "BoltzTraP2, band interpolation and Boltzmann transport, 2 runs (9 atoms, 7 bands): 53 s (3,416 irreducible k-points) and 6.0 min (10,432 irreducible k-points) on 32 vCPUs (AMD EPYC).", "Together these used 4.8 vCPU-hours."]}}